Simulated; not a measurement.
{"formula": "YIr2Ge2", "space_group": "P4/nmm", "property": "relaxed structure and formation energy", "method": {"name": "r²SCAN", "program": "our DFT code", "known_error": "On alloys and other crystals with few anions or none in our tests, it missed measured formation enthalpies by 0.05 eV per atom and volumes by 1.5% on average. Its competing phases and elements may have used any of our builds. Put on one zero, their energies agreed within 0.13 meV per atom in nine of ten, but about one magnetic run in fifty ended in another state."}, "notes": ["A learned potential took the relaxation's first steps, and DFT finished it. No distortion of lower symmetry was looked for, except any that an order of spins or orbitals brings, so the crystal may be unstable against one.", "The values with spin–orbit coupling rest on a further run, with no atom moved. All the others leave it out. In our tests on six compounds, our DFT code and VASP differed by 0.01 eV per atom on average in the coupling's effect on the formation energy.", "The hull is built from a list of measured and predicted phases of these elements, in the same method. Most of those were relaxed by a learned potential and then loosely by DFT, which in a few left the potential's cell as it was.", "In our tests the cohesive energies of 22 transition metals missed by 0.4 eV per atom on average, and a compound carries its elements' errors in proportion.", "The states at the Fermi level are averaged over about 0.1 eV.", "A label such as Ir1 counts that element's sites, in the structure's order.", "The formation energy is relative to hcp Y (ferromagnetic in r²SCAN, unlike the real metal; the moments lower that metal by about 40 meV per Y atom), fcc Ir and diamond Ge."], "structure": {"origin_choice": 2, "cell": {"a": 4.195, "c": 10.07}, "sites": [["Y", "2c", 0.25, 0.25, 0.2527], ["Ir", "2a", 0.75, 0.25, 0], ["Ir", "2c", 0.25, 0.25, 0.6293], ["Ge", "2b", 0.75, 0.25, 0.5], ["Ge", "2c", 0.25, 0.25, 0.8679]], "relaxed_in": "r²SCAN", "before_relaxation": {"source": "a calculated one from the Alexandria database", "space_group": "P4/nmm", "origin_choice": 2, "cell": {"a": 4.227, "c": 10.159}, "sites": [["Y", "2c", 0.25, 0.25, 0.2528], ["Ir", "2a", 0.75, 0.25, 0], ["Ir", "2c", 0.25, 0.25, 0.6293], ["Ge", "2b", 0.75, 0.25, 0.5], ["Ge", "2c", 0.25, 0.25, 0.8675]]}}, "values": {"formation_energy_eV_per_atom": -0.836, "energy_above_hull_meV_per_atom": 8, "cohesive_energy_eV_per_atom": 6.06, "band_gap_eV": 0.0, "states_at_fermi_level_per_eV_per_atom": 0.45, "unenhanced_sommerfeld_coefficient_mJ_per_K2_per_mol_of_atoms": 1.06, "density_g_per_cm3": 11.59, "volume_Å3_per_atom": 17.72, "magnetic_order": "none", "formation_energy_with_spin_orbit_eV_per_atom": -0.822, "band_gap_with_spin_orbit_eV": 0.0, "states_at_fermi_level_with_spin_orbit_per_eV_per_atom": 0.48, "dimensions_of_bonding": 3, "is_polar": false, "nearest_neighbours_Å": {"Ir–Ge": 2.4, "Y–Ir": 3.2}, "neighbours": {"Y": "8 Ir (4 at 3.20 and 4 at 3.30 Å) and 8 Ge (4 at 3.21 and 4 at 3.26 Å) [1 more Ge at 3.88 Å]", "Ir1": "4 Ge at 2.48 Å, 4 Ir at 2.97 Å and 4 Y at 3.30 Å", "Ir2": "5 Ge (1 at 2.40 and 4 at 2.47 Å) and 4 Y at 3.20 Å", "Ge1": "4 Ir at 2.47 Å, 4 Ge at 2.97 Å and 4 Y at 3.26 Å [distorted cuboctahedron]", "Ge2": "5 Ir (1 at 2.40 and 4 at 2.48 Å) and 4 Y at 3.21 Å"}, "lowest_mixture_of_other_formulas": [{"formula": "Y4Ir7Ge6", "space_group": "Im-3m", "share_of_atoms": 0.729, "formation_energy_eV_per_atom": -0.942, "structure_is_by_analogy": true}, {"formula": "Y2Ir3Ge5", "space_group": "Ibam", "share_of_atoms": 0.143, "formation_energy_eV_per_atom": -0.78, "structure_is_from": "the Materials Project"}, {"formula": "Ir4Ge5", "space_group": "P-4c2", "share_of_atoms": 0.129, "formation_energy_eV_per_atom": -0.355, "structure_is_from": "the Materials Project"}], "energy_above_that_mixture_meV_per_atom": 8}, "notes_on_the_results": {"notes": ["An estimate puts this formula's other structure higher. It rests on a stored DFT result in our DFT code's r²SCAN. The nearest is in space group I4/mmm, and is estimated to lie about 5 meV per atom higher.", "The relaxed crystal is itself among the listed phases, one built by analogy with a form of TbIr₂Ge₂.", "No lower state came from starting with parallel spins."]}, "run_times": {"relaxation_and_ground_state": ["The learned potential PET-MAD, first guess at the structure, which DFT may not use (10 atoms): 18 s on 4 vCPUs (AMD EPYC).", "Our DFT code, r²SCAN single point, 5 runs (10 atoms): from 8 s (196 k-points, light settings) to 23 s (64 k-points, spin-polarised) on 4 vCPUs (AMD EPYC), summing to 69 s.", "Our DFT code, r²SCAN relaxation, 2 runs (10 atoms): 8 s (256 k-points, 7 steps) and 10 s (486 k-points, 5 steps) on 16 vCPUs (AMD EPYC).", "Our DFT code, r²SCAN single point with band energies (10 atoms, 256 k-points, bands at 126 k-points): 13 s on 16 vCPUs (AMD EPYC).", "Our DFT code, r²SCAN single point with density of states (10 atoms, 147 k-points, 1,176-point k-mesh for the density of states): 16 s on 4 vCPUs (AMD EPYC).", "Our DFT code, r²SCAN+SOC single point with density of states (10 atoms, 147 k-points, 1,176-point k-mesh for the density of states): 25 s on 16 vCPUs (AMD EPYC).", "Together these used 22 vCPU-minutes."]}}